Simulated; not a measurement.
{"formula": "KFeBP2O8(OH)", "space_group": "P2_1/c", "property": "a calculation that gave no result", "of": {"calculation": "Bader's analysis"}, "method": {"name": "Bader's analysis, for the crystal as relaxed in r²SCAN+U (U = 2.5 eV on Fe)", "program": "dft"}, "notes": ["The remaining notes are on the crystal's structure and ground state.", "In our tests on oxides, the gap in r²SCAN with a U missed measured ones by 0.5 eV on average, and was about as often too wide as too narrow.", "r²SCAN+U can choose the wrong magnetic order, or give one to a crystal that really has none."], "structure": {"cell": {"a": 9.44, "b": 8.121, "c": 9.654, "beta": 101.47}, "sites": [["K", "4e", 0.1936, 0.083, 0.0804], ["Fe", "4e", 0.2097, 0.6566, 0.9346], ["H", "4e", 0.3962, 0.0899, 0.4995], ["B", "4e", 0.33, 0.0734, 0.6904], ["P", "4e", 0.0771, 0.5536, 0.2116], ["P", "4e", 0.4223, 0.7477, 0.7199], ["O", "4e", 0.0749, 0.5149, 0.8056], ["O", "4e", 0.0972, 0.6645, 0.0894], ["O", "4e", 0.1116, 0.6409, 0.3556], ["O", "4e", 0.1852, 0.0959, 0.7205], ["O", "4e", 0.3108, 0.0607, 0.5347], ["O", "4e", 0.3478, 0.6296, 0.8043], ["O", "4e", 0.3725, 0.7224, 0.5621], ["O", "4e", 0.4026, 0.571, 0.2633], ["O", "4e", 0.4105, 0.2228, 0.7392]], "relaxed_in": "r²SCAN+U (U = 2.5 eV on Fe)", "starting_structure": "a calculated one from the Materials Project"}, "ground_state": {"method": "r²SCAN+U", "program": "dft", "energy_above_hull_meV_per_atom": 0, "magnetic_order": "antiferromagnetic"}, "notes_on_the_results": {"notes": ["The DFT code has no result, since this run didn't finish."]}, "run_times": {"this_calculation": ["r²SCAN+U single point with Bader charges, stopped by an error, 2 runs (60 atoms, 54 k-points, spin-polarised): 6.8 to 7.4 min each on 16 vCPUs (AMD EPYC).", "r²SCAN+U single point with Bader charges, stopped by an error (60 atoms, 54 k-points, spin-polarised): 7.9 min on 32 vCPUs (AMD EPYC).", "Together these used 8.0 vCPU-hours."]}}